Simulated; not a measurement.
{"formula": "PaHICl", "space_group": "R3m", "property": "relaxed structure and formation energy", "method": {"name": "r²SCAN+rVV10", "program": "dft", "known_error": "On compounds of Pa to Cm in our tests, with or without rVV10, it missed over 50 measured formation enthalpies by 0.07 to 0.08 eV per atom and 147 volumes by 2.2% on average. Its competing phases and elements may have used any of our builds. Put on one zero, their energies agreed within 0.13 meV per atom in nine of ten, but about one magnetic run in fifty ended in another state."}, "notes": ["A learned potential took the relaxation's first steps, and DFT finished it. No distortion of lower symmetry was looked for, except any that an order of spins or orbitals brings, so the crystal may be unstable against one.", "The values with spin–orbit coupling rest on a further run, with no atom moved and the spins started along c. All the others leave it out. With Pa to Cm we haven't tested the coupling's effect on the formation energy against measurement, and it can differ much between functionals and between programs.", "The hull is built from a list of measured and predicted phases of these elements, in the same method. Most of those were relaxed by a learned potential and then loosely by DFT, which in a few left the potential's cell as it was.", "In our tests the cohesive energies of Th to Cm missed by up to 1 eV per atom.", "The formation energy leaves out zero-point energy, which matters with so much hydrogen.", "Our list of phases has no other structure of this formula, so none was compared.", "Few compounds of Pa have been made, so a missing competing phase is likelier than usual.", "A partly filled 5f shell has several states in r²SCAN, and a calculation can end in one that is up to 0.1 eV per atom above the lowest, with another gap and another ranking of the magnetic orders. In our tests, r²SCAN's volumes for metals with moments on uranium, plutonium or americium ran from 6% too small to 15% too large.", "Protactinium has no stable isotope, so this crystal is radioactive.", "Without a U, r²SCAN+rVV10 can turn an insulating oxide or halide with moments into a metal.", "r²SCAN+rVV10 can give a metal moments that are too large, or that the real one lacks, and can choose the wrong order."], "caution": "Some of these results are doubtful; see the notes after them.", "values": {"formation_energy_eV_per_atom": -1.271, "energy_above_hull_meV_per_atom": 11, "cohesive_energy_eV_per_atom": 4.26, "band_gap_eV": 0.0, "states_at_fermi_level_per_eV_per_atom": 0.05, "unenhanced_sommerfeld_coefficient_mJ_per_K2_per_mol_of_atoms": 0.13, "density_g_per_cm3": 6.81, "volume_Å3_per_atom": 24.03, "magnetic_order": "ferromagnetic", "kind_of_order_is_decided_in_this_method": false, "net_moment_μB_per_formula_unit": 2.0, "formation_energy_with_spin_orbit_eV_per_atom": -1.249, "band_gap_with_spin_orbit_eV": 0.0, "states_at_fermi_level_with_spin_orbit_per_eV_per_atom": 0.05, "dimensions_of_bonding": 2, "is_polar": true, "nearest_neighbours_Å": {"Pa–H": 2.25, "Pa–Cl": 2.91, "H–I": 3.16}, "neighbours": {"Pa": "3 H at 2.25 Å, 3 Cl at 2.91 Å and 3 I at 3.19 Å", "H": "3 Pa at 2.25 Å", "I": "3 H at 3.16 Å and 3 Pa at 3.19 Å", "Cl": "3 Pa at 2.91 Å"}, "shortest_distances_of_other_pairs_Å": {"Pa–Pa": 3.9}, "lowest_mixture_of_other_formulas": [{"formula": "PaHI2", "space_group": "P6_3/mmc", "share_of_atoms": 0.5, "formation_energy_eV_per_atom": -0.962, "structure_is_from": "Alexandria"}, {"formula": "PaCl3", "space_group": "P6_3/m", "share_of_atoms": 0.333, "formation_energy_eV_per_atom": -2.192, "structure_is_by_analogy": true}, {"formula": "PaH3", "space_group": "Pm-3n", "share_of_atoms": 0.167, "formation_energy_eV_per_atom": -0.423, "structure_is_from": "the Materials Project"}], "energy_above_that_mixture_meV_per_atom": 11}, "structure": {"cell": {"a": 3.899, "c": 21.9}, "sites": [["Pa", "3a", 0, 0, 0], ["H", "3a", 0, 0, 0.3353], ["I", "3a", 0, 0, 0.7699], ["Cl", "3a", 0, 0, 0.5827]], "relaxed_in": "r²SCAN+rVV10", "before_relaxation": {"source": "a calculated one from the Alexandria database", "space_group": "R3m", "cell": {"a": 3.901, "c": 23.702}, "sites": [["Pa", "3a", 0, 0, 0], ["H", "3a", 0, 0, 0.3352], ["I", "3a", 0, 0, 0.7623], ["Cl", "3a", 0, 0, 0.589]]}}, "notes_on_the_results": {"notes": ["The states at the Fermi level are averaged over about 0.1 eV. Its bands overlap so little that this average may be what gives it most of them, so they and the Sommerfeld coefficient are only rough.", "Through its 3 H, 3 I and 3 Cl, Pa shares faces with 6 Pa.", "The strongest bonds, judged by their lengths, form layers, and the shortest contact between those is I–Cl at 3.91 Å.", "The formation energy is relative to tetragonal Pa, H₂ molecules, solid I₂ and Cl₂ molecules.", "The moments on protactinium are the spins alone, without the orbital moment, which opposes the spin and is usually as large or larger. The real moments on protactinium, and their order, may be quite different, and in many such metals they vanish.", "The magnetic order is undecided, since the lowest states are too close to rank with confidence.", "Any gap is under 0.05 eV, as the valence and conduction bands touch or nearly do. DFT can miss strong correlation in the 5f bands of protactinium, so the real states at the Fermi level may be quite different.", "With spin–orbit coupling any gap is at most 0.03 eV."]}, "run_times": {"relaxation_and_ground_state": ["The learned potential PET-MAD, first guess at the structure, which DFT may not use (4 atoms): 26 s on 4 vCPUs (AMD EPYC).", "r²SCAN+rVV10 single point, 10 runs: from 7 s (4 atoms, 338 k-points, light settings) to 27 s (4 atoms, 1,024 k-points, spin-polarised, light settings) on 4 vCPUs (Intel Xeon), summing to 2.0 min.", "r²SCAN+rVV10 single point, 6 runs (spin-polarised, light settings): from 11 s (8 atoms, 196 k-points) to 72 s (16 atoms, 256 k-points) on 16 vCPUs (Intel Xeon), summing to 2.6 min.", "r²SCAN+rVV10 relaxation, 5 runs (spin-polarised): from 7 s (8 atoms, 200 k-points, 2 steps) to 71 s (8 atoms, 1,352 k-points, 4 steps) on 16 vCPUs, summing to 2.3 min.", "r²SCAN+rVV10 single point with band energies, 4 runs (4 atoms, 2,704 k-points, spin-polarised): from 21 s (bands at 13 k-points) to 59 s (bands at 836 k-points) on 16 vCPUs (Intel Xeon), summing to 2.3 min.", "r²SCAN+rVV10 single point with density of states (4 atoms, 1,728 k-points, spin-polarised): 11 s on 16 vCPUs (AMD EPYC).", "r²SCAN+rVV10+SOC single point with density of states (4 atoms, 1,728 k-points): 3.6 min on 16 vCPUs (Intel Xeon).", "r²SCAN+rVV10+SOC single point with band energies (4 atoms, 1,728 k-points, bands at 11 k-points): 35 s on 16 vCPUs (Intel Xeon).", "Together these used 3.2 vCPU-hours."]}}